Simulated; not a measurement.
{"formula": "Mg2Al2Se3S2", "space_group": "P-3m1", "property": "relaxed structure and formation energy", "method": {"name": "r²SCAN+rVV10", "program": "dft", "known_error": "On layered crystals in our tests, it missed measured formation enthalpies by 0.08 eV per atom and volumes by 1.9% on average. Its competing phases and elements may have used any of our builds. Put on one zero, their energies agreed within 0.13 meV per atom in nine of ten, but about one magnetic run in fifty ended in another state."}, "notes": ["The hull is built from a list of measured and predicted phases of these elements, in the same method. Most of those were relaxed by a learned potential and then loosely by DFT, which in a few left the potential's cell as it was.", "A label such as Se1 counts that element's sites, in the structure's order.", "The formation energy is relative to hcp Mg, fcc Al, trigonal Se and orthorhombic S₈.", "Our list of phases has no other structure of this formula, so none was compared.", "The gap in r²SCAN+rVV10 is typically 20 to 30% too narrow, by our tests."], "structure": {"cell": {"a": 3.814, "c": 15.684}, "sites": [["Mg", "2d", "1/3", "2/3", 0.1021], ["Al", "2d", "1/3", "2/3", 0.6762], ["Se", "1a", 0, 0, 0], ["Se", "2d", "1/3", "2/3", 0.3925], ["S", "2d", "1/3", "2/3", 0.8142]], "relaxed_in": "r²SCAN+rVV10", "before_relaxation": {"source": "a calculated one, made by putting other elements into a structure from the Materials Project or the Crystallography Open Database and relaxing it with the learned potential PET-OMat", "space_group": "P-3m1", "cell": {"a": 3.856, "c": 16.58}, "sites": [["Mg", "2d", "1/3", "2/3", 0.0973], ["Al", "2d", "1/3", "2/3", 0.692], ["Se", "1a", 0, 0, 0], ["Se", "2d", "1/3", "2/3", 0.3745], ["S", "2d", "1/3", "2/3", 0.8234]]}}, "values": {"formation_energy_eV_per_atom": -1.323, "energy_above_hull_meV_per_atom": 1, "cohesive_energy_eV_per_atom": 4.14, "band_gap_eV": 2.03, "gap_is_direct": false, "least_direct_gap_eV": 2.08, "density_g_per_cm3": 3.39, "volume_Å3_per_atom": 21.96, "magnetic_order": "none", "dimensions_of_bonding": 2, "is_polar": false, "nearest_neighbours_Å": {"Al–S": 2.16, "Al–Se": 2.45, "Mg–S": 2.56, "Mg–Se": 2.72}, "neighbours": {"Mg": "3 S at 2.56 Å and 3 Se at 2.72 Å [MgS₃Se₃ octahedron, angles 87 to 96°]", "Al": "1 S at 2.16 Å and 3 Se at 2.45 Å [AlSSe₃ tetrahedron, angles 102 to 116°]", "Se1": "6 Mg at 2.72 Å", "Se2": "3 Al at 2.45 Å", "S": "1 Al at 2.16 Å and 3 Mg at 2.56 Å"}, "shortest_distances_of_other_pairs_Å": {"Mg–Mg": 3.81, "Al–Al": 3.81}, "lowest_mixture_of_other_formulas": [{"formula": "MgAl2S4", "space_group": "Pnma", "share_of_atoms": 0.389, "formation_energy_eV_per_atom": -1.413, "structure_is_from": "the Materials Project"}, {"formula": "MgAl2Se4", "space_group": "I-4", "share_of_atoms": 0.389, "formation_energy_eV_per_atom": -1.151, "structure_is_by_analogy": true}, {"formula": "MgSe", "space_group": "Fm-3m", "share_of_atoms": 0.222, "formation_energy_eV_per_atom": -1.473, "structure_is_from": "the Materials Project"}], "energy_above_that_mixture_meV_per_atom": 1}, "notes_on_the_results": {"notes": ["DFT reaches this structure both by itself and after a learned potential has taken the relaxation's first steps. No distortion of lower symmetry was looked for, except any that an order of spins or orbitals brings, so the crystal may be unstable against one.", "Through its 3 Se and 3 S, Mg shares edges with 9 Mg, and corners with 3 Mg (Mg–Se–Mg 180°) and 3 Al. Through its 3 Se and 1 S, Al shares corners with 3 Mg and 6 Al (Al–Se–Al 102°).", "The strongest bonds, judged by their lengths, form layers, and the shortest contact between those is Se–Se at 4.03 Å.", "No moments survive from a start with parallel spins.", "The band gap is indirect, from Γ to L. The least direct gap lies at Γ."]}, "run_times": {"relaxation_and_ground_state": ["r²SCAN+rVV10 single point, 2 runs (9 atoms, 72 k-points, spin-polarised): 12 s each on 4 vCPUs (AMD EPYC).", "r²SCAN+rVV10 relaxation, 3 runs (9 atoms): from 13 s (36 k-points, 6 steps) to 20 s (72 k-points, 7 steps) on 4 vCPUs (AMD EPYC), summing to 49 s.", "r²SCAN+rVV10 relaxation (9 atoms, 225 k-points, 2 steps): 5 s on 16 vCPUs (AMD EPYC).", "r²SCAN+rVV10 single point with band energies, 2 runs (9 atoms, 72 k-points): 11 s (bands at 8 k-points) and 15 s (bands at 39 k-points) on 4 vCPUs (AMD EPYC).", "Together these used 7.9 vCPU-minutes."]}}